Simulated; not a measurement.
{"formula": "CaCuF5", "space_group": "P2_1/c", "property": "relaxed structure and formation energy", "method": {"name": "r²SCAN", "program": "dft", "known_error": "On oxides and halides in our tests, it missed measured formation enthalpies by 0.07 eV per atom and volumes by 1% on average. Its competing phases and elements may have used any of our builds. Put on one zero, their energies agreed within 0.13 meV per atom in nine of ten, but about one magnetic run in fifty ended in another state."}, "notes": ["The hull is built from a list of measured and predicted phases of these elements, in the same method. Most of those were relaxed by a learned potential and then loosely by DFT, which in a few left the potential's cell as it was.", "In our tests the cohesive energies of 22 transition metals missed by 0.4 eV per atom on average, and a compound carries its elements' errors in proportion.", "A label such as F1 counts that element's sites, in the structure's order.", "The formation energy is relative to fcc Ca, fcc Cu and F₂ molecules.", "r²SCAN can choose the wrong magnetic order, or give one to a crystal that really has none."], "caution": "Some of these results are doubtful; see the notes after them.", "values": {"formation_energy_eV_per_atom": -2.76, "energy_above_hull_meV_per_atom": 9, "cohesive_energy_eV_per_atom": 4.24, "band_gap_eV": 1.52, "gap_is_direct": false, "least_direct_gap_eV": 1.54, "density_g_per_cm3": 3.5, "volume_Å3_per_atom": 13.46, "magnetic_order": "antiferromagnetic", "kind_of_order_is_decided_in_this_method": true, "net_moment_μB_per_formula_unit": 0.0, "dimensions_of_bonding": 3, "is_polar": false, "nearest_neighbours_Å": {"Cu–F": 1.83, "Ca–F": 2.21}, "neighbours": {"Ca": "7 F at 2.21 to 2.49 Å", "Cu": "6 F at 1.83 to 1.92 Å [CuF₆ octahedron, angles 84 to 95°]", "F1 and F2": "1 Cu at 1.89 to 1.91 Å and 2 Ca at 2.29 to 2.35 Å", "F3 and F5": "1 Cu at 1.83 to 1.84 Å and 1 Ca at 2.21 to 2.22 Å", "F4": "2 Cu at 1.92 Å (152° apart) and 1 Ca at 2.49 Å"}, "shortest_distances_of_other_pairs_Å": {"Ca–Cu": 3.45, "Cu–Cu": 3.73, "Ca–Ca": 3.74}, "lowest_mixture_of_other_formulas": [{"formula": "CuF3", "space_group": "R-3c", "share_of_atoms": 0.571, "formation_energy_eV_per_atom": -1.662, "structure_is_from": "our own calculations"}, {"formula": "CaF2", "space_group": "Fm-3m", "share_of_atoms": 0.429, "formation_energy_eV_per_atom": -4.245, "structure_is_from": "the Materials Project"}], "energy_above_that_mixture_meV_per_atom": 9}, "structure": {"cell": {"a": 5.369, "b": 10.007, "c": 7.449, "beta": 109.69}, "sites": [["Ca", "4e", 0.0316, 0.0203, 0.2563], ["Cu", "4e", 0.3875, 0.2457, 0.5979], ["F", "4e", 0.0968, 0.1252, 0.551], ["F", "4e", 0.1467, 0.1119, 0.0063], ["F", "4e", 0.329, 0.6423, 0.3632], ["F", "4e", 0.3616, 0.205, 0.3407], ["F", "4e", 0.3964, 0.6006, 0.8113]], "relaxed_in": "r²SCAN", "before_relaxation": {"source": "a calculated one from the Materials Project", "space_group": "P2_1/c", "cell": {"a": 5.393, "b": 10.03, "c": 7.424, "beta": 109.71}, "sites": [["Ca", "4e", 0.032, 0.0212, 0.2561], ["Cu", "4e", 0.3885, 0.2461, 0.5991], ["F", "4e", 0.1001, 0.1246, 0.555], ["F", "4e", 0.1441, 0.1136, 0.003], ["F", "4e", 0.3322, 0.6405, 0.3666], ["F", "4e", 0.3599, 0.1972, 0.3412], ["F", "4e", 0.3918, 0.6034, 0.8049]]}}, "notes_on_the_results": {"notes": ["DFT reaches this structure both by itself and after a learned potential has taken the relaxation's first steps. No distortion of lower symmetry was looked for, except any that an order of spins or orbitals brings, so the crystal may be unstable against one.", "Through its 7 F, Ca shares edges with 2 Ca and 2 Cu, and corners with 4 Cu. Through its 6 F, Cu shares edges with 2 Ca, and corners with 4 Ca and 2 Cu (Cu–F–Cu 152°).", "Another structure of this formula, one from the Materials Project in space group C2/c, is level with the crystal, and its volume is about 2% larger.", "The band gap is indirect, from Γ to the zone-boundary point k = (0, 0, 0.5). The least direct gap lies at the zone-boundary point k = (0, 0, 0.5). Here k is in the reciprocal axes of the conventional cell.", "Without a U, the gap in r²SCAN of a compound with moments on an open d shell can be several times too narrow."]}, "run_times": {"relaxation_and_ground_state": ["The learned potential PET-MAD, first guess at the structure, which DFT may not use (28 atoms): 15 s on 4 vCPUs (Intel Xeon).", "r²SCAN single point, 23 runs (spin-polarised): from 9 s (28 atoms, 24 k-points) to 46 s (28 atoms, 108 k-points) on 16 vCPUs (AMD EPYC), summing to 7.6 min.", "r²SCAN single point (28 atoms, 48 k-points, light settings): 16 s on 4 vCPUs (AMD EPYC).", "r²SCAN relaxation, 4 runs (28 atoms, spin-polarised): from 14 s (48 k-points, 2 steps) to 38 s (108 k-points, 6 steps) on 16 vCPUs (AMD EPYC), summing to 96 s.", "r²SCAN single point with band energies, 2 runs (28 atoms, 108 k-points, spin-polarised): 58 s (bands at 28 k-points) and 62 s (bands at 77 k-points) on 16 vCPUs (AMD EPYC).", "Together these used 3.0 vCPU-hours."]}}